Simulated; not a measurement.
{"series": "A film of polar (Pca2₁) HfO₂ (001), 8 cation planes thick, at the polar bulk's lattice, between Mo(110) electrodes", "what_changes": "the foreign atoms at the top face", "about": "These values are gathered from the members' own records, and the series may have further members that aren't given here. A pair of members is compared in the methods that have both. The methods disagree on it if two put it in opposite orders, each by more than any stated margin, and it's otherwise too close to tell if one is within that margin. Signs are counted likewise. A percentage is null where the mean size is within the margin. Agreement between methods doesn't show that they're right.", "quantities": [{"quantity": "the electron barrier at the top electrode, with the polarisation pointing towards it, with HSE06's band edges, in eV", "methods_and_checks": ["Each is a shorted, periodic stack at 0 K, relaxed in r²SCAN+rVV10 in VASP from one domain, with interfaces that the learned potential PET-MAD proposed. The other methods are single points on that structure. The electrodes are strained onto the film, by amounts and in cells that can differ between members. An alloy is one ordered arrangement. A stack with an electrode of pure Fe, Co or Ni has collinear spin, and any other has no spin, even if it's magnetic. A barrier is the distance from the Fermi level to the film's band edge, extrapolated to its outermost cations along the straight line of the electrostatic potential at its middle's atoms, whose slope is the field. In a polar (001) fluorite that line is fitted with a tail from each face, which falls to 31% a plane, so its field is the one that the middle would have without the faces' distortions. The values with HSE06's edges are r²SCAN+rVV10's, moved by HSE06's shift of the edge in the film's bulk, so for one bulk their changes are r²SCAN+rVV10's own. These ideal interfaces miss our marks against measured ones, which are rough, oxidised and full of defects. Our 52 barriers with HSE06's edges are a mean of 0.6 eV (28%) off, counting three that we couldn't calculate as wholly wrong, and their changes between electrodes 0.47 eV (94%), with 71% of signs right. In GaN the Fermi level always came out too near the valence band, by up to 1.2 eV. In our own tests, HSE06 in the whole stack differed from its edges alone by a mean of 0.15 eV, and by up to 0.7 (25%). An electrode twice as thick moved two stacks' barriers by up to 0.07 eV (3%), and Quantum ESPRESSO matched VASP's PBEsol barriers to a mean of 0.01 eV (under 1%). Faces of nearly the same energy can have very different barriers, and the search can miss a lower one. Between HfO₂, Hf₀.₅Zr₀.₅O₂ and ZrO₂ on one electrode, beyond the usual shift between those films, 30% of the barriers differed by over 0.25 eV (14% of their mean), and the worst by 2.5 eV, which can reverse the change on switching. So such a difference may come from the face that was found, and not from the film or electrode."], "members": [{"member": "1/2 H added for each outermost cation", "note": "It has doubts on the k-mesh.", "HSE06's edges on r²SCAN+rVV10's line-up": 2.68}, {"member": "1/2 N added for each outermost cation", "note": "It has doubts on the k-mesh.", "HSE06's edges on r²SCAN+rVV10's line-up": 2.26}, {"member": "1/2 O added and 1/2 H added for each outermost cation", "note": "It has doubts on the k-mesh.", "HSE06's edges on r²SCAN+rVV10's line-up": 2.15}, {"member": "1/2 O removed and 1/2 N added for each outermost cation", "note": "The film is reconstructed at the face that the polarisation points towards, which can move a barrier by several tenths of an eV. It has doubts on the k-mesh.", "HSE06's edges on r²SCAN+rVV10's line-up": 1.94}, {"member": "no change", "HSE06's edges on r²SCAN+rVV10's line-up": 2.8}]}, {"quantity": "the electron barrier at the top electrode, with the polarisation pointing towards it, in eV", "methods_and_checks": ["Each is a shorted, periodic stack at 0 K, relaxed in r²SCAN+rVV10 in VASP from one domain, with interfaces that the learned potential PET-MAD proposed. The other methods are single points on that structure. The electrodes are strained onto the film, by amounts and in cells that can differ between members. An alloy is one ordered arrangement. A stack with an electrode of pure Fe, Co or Ni has collinear spin, and any other has no spin, even if it's magnetic. A barrier is the distance from the Fermi level to the film's band edge, extrapolated to its outermost cations along the straight line of the electrostatic potential at its middle's atoms, whose slope is the field. In a polar (001) fluorite that line is fitted with a tail from each face, which falls to 31% a plane, so its field is the one that the middle would have without the faces' distortions. These ideal interfaces miss our marks against measured ones, which are rough, oxidised and full of defects. Our 52 barriers with HSE06's edges are a mean of 0.6 eV (28%) off, counting three that we couldn't calculate as wholly wrong, and their changes between electrodes 0.47 eV (94%), with 71% of signs right. In GaN the Fermi level always came out too near the valence band, by up to 1.2 eV. In our own tests, HSE06 in the whole stack differed from its edges alone by a mean of 0.15 eV, and by up to 0.7 (25%). An electrode twice as thick moved two stacks' barriers by up to 0.07 eV (3%), and Quantum ESPRESSO matched VASP's PBEsol barriers to a mean of 0.01 eV (under 1%). Faces of nearly the same energy can have very different barriers, and the search can miss a lower one. Between HfO₂, Hf₀.₅Zr₀.₅O₂ and ZrO₂ on one electrode, beyond the usual shift between those films, 30% of the barriers differed by over 0.25 eV (14% of their mean), and the worst by 2.5 eV, which can reverse the change on switching. So such a difference may come from the face that was found, and not from the film or electrode."], "members": [{"member": "1/2 H added for each outermost cation", "note": "It has doubts on the k-mesh.", "r²SCAN+rVV10": 2.25, "PBEsol": 1.97, "LDA": 1.88, "RPBE": 2.1, "TASK": 2.73}, {"member": "1/2 N added for each outermost cation", "note": "It has doubts on the k-mesh.", "r²SCAN+rVV10": 1.84, "PBEsol": 1.58, "LDA": 1.51, "RPBE": 1.71, "TASK": 2.31}, {"member": "1/2 O added and 1/2 H added for each outermost cation", "note": "It has doubts on the k-mesh.", "r²SCAN+rVV10": 1.73, "PBEsol": 1.49, "LDA": 1.42, "RPBE": 1.61, "TASK": 2.17}, {"member": "1/2 O removed and 1/2 N added for each outermost cation", "note": "The film is reconstructed at the face that the polarisation points towards, which can move a barrier by several tenths of an eV. It has doubts on the k-mesh.", "r²SCAN+rVV10": 1.52, "PBEsol": 1.31, "LDA": 1.24, "RPBE": 1.42, "TASK": 1.92}, {"member": "no change", "r²SCAN+rVV10": 2.37, "PBEsol": 2.08, "LDA": 2.0, "RPBE": 2.21, "TASK": 2.87}], "agreement": {"margin": 0.05, "all methods": {"on_each_member's_sign": {"agree": 5, "disagree": 0}, "on_each_pair's_order": {"agree": 10, "disagree": 0}}, "PBEsol against r²SCAN+rVV10": {"on_each_member's_sign": {"agree": 5, "disagree": 0}, "on_each_pair's_order": {"agree": 10, "disagree": 0}, "mean_difference": -0.256, "mean_absolute_difference_as_percent_of_the_mean_size": 13.2, "mean_absolute_difference_in_changes_between_members_as_percent_of_their_mean_size": 9.0}, "LDA against r²SCAN+rVV10": {"on_each_member's_sign": {"agree": 5, "disagree": 0}, "on_each_pair's_order": {"agree": 10, "disagree": 0}, "mean_difference": -0.332, "mean_absolute_difference_as_percent_of_the_mean_size": 17.1, "mean_absolute_difference_in_changes_between_members_as_percent_of_their_mean_size": 10.8}, "RPBE against r²SCAN+rVV10": {"on_each_member's_sign": {"agree": 5, "disagree": 0}, "on_each_pair's_order": {"agree": 10, "disagree": 0}, "mean_difference": -0.132, "mean_absolute_difference_as_percent_of_the_mean_size": 6.8, "mean_absolute_difference_in_changes_between_members_as_percent_of_their_mean_size": 6.8}, "TASK against r²SCAN+rVV10": {"on_each_member's_sign": {"agree": 5, "disagree": 0}, "on_each_pair's_order": {"agree": 10, "disagree": 0}, "mean_difference": 0.458, "mean_absolute_difference_as_percent_of_the_mean_size": 23.6, "mean_absolute_difference_in_changes_between_members_as_percent_of_their_mean_size": 10.8}}}, {"quantity": "the electron barrier at the top electrode, with the polarisation pointing away from it, with HSE06's band edges, in eV", "methods_and_checks": ["Each is a shorted, periodic stack at 0 K, relaxed in r²SCAN+rVV10 in VASP from one domain, with interfaces that the learned potential PET-MAD proposed. The other methods are single points on that structure. The electrodes are strained onto the film, by amounts and in cells that can differ between members. An alloy is one ordered arrangement. A stack with an electrode of pure Fe, Co or Ni has collinear spin, and any other has no spin, even if it's magnetic. A barrier is the distance from the Fermi level to the film's band edge, extrapolated to its outermost cations along the straight line of the electrostatic potential at its middle's atoms, whose slope is the field. In a polar (001) fluorite that line is fitted with a tail from each face, which falls to 31% a plane, so its field is the one that the middle would have without the faces' distortions. The values with HSE06's edges are r²SCAN+rVV10's, moved by HSE06's shift of the edge in the film's bulk, so for one bulk their changes are r²SCAN+rVV10's own. These ideal interfaces miss our marks against measured ones, which are rough, oxidised and full of defects. Our 52 barriers with HSE06's edges are a mean of 0.6 eV (28%) off, counting three that we couldn't calculate as wholly wrong, and their changes between electrodes 0.47 eV (94%), with 71% of signs right. In GaN the Fermi level always came out too near the valence band, by up to 1.2 eV. In our own tests, HSE06 in the whole stack differed from its edges alone by a mean of 0.15 eV, and by up to 0.7 (25%). An electrode twice as thick moved two stacks' barriers by up to 0.07 eV (3%), and Quantum ESPRESSO matched VASP's PBEsol barriers to a mean of 0.01 eV (under 1%). Faces of nearly the same energy can have very different barriers, and the search can miss a lower one. Between HfO₂, Hf₀.₅Zr₀.₅O₂ and ZrO₂ on one electrode, beyond the usual shift between those films, 30% of the barriers differed by over 0.25 eV (14% of their mean), and the worst by 2.5 eV, which can reverse the change on switching. So such a difference may come from the face that was found, and not from the film or electrode."], "members": [{"member": "1/2 H added for each outermost cation", "note": "It has doubts on the k-mesh.", "HSE06's edges on r²SCAN+rVV10's line-up": 2.24}, {"member": "1/2 N added for each outermost cation", "note": "It has doubts on the k-mesh.", "HSE06's edges on r²SCAN+rVV10's line-up": 2.36}, {"member": "1/2 O added and 1/2 H added for each outermost cation", "note": "It has doubts on the k-mesh.", "HSE06's edges on r²SCAN+rVV10's line-up": 2.39}, {"member": "1/2 O removed and 1/2 N added for each outermost cation", "note": "The film is reconstructed at the face that the polarisation points towards, which can move a barrier by several tenths of an eV. It has doubts on the k-mesh.", "HSE06's edges on r²SCAN+rVV10's line-up": 2.52}, {"member": "no change", "HSE06's edges on r²SCAN+rVV10's line-up": 2.36}]}, {"quantity": "the electron barrier at the top electrode, with the polarisation pointing away from it, in eV", "methods_and_checks": ["Each is a shorted, periodic stack at 0 K, relaxed in r²SCAN+rVV10 in VASP from one domain, with interfaces that the learned potential PET-MAD proposed. The other methods are single points on that structure. The electrodes are strained onto the film, by amounts and in cells that can differ between members. An alloy is one ordered arrangement. A stack with an electrode of pure Fe, Co or Ni has collinear spin, and any other has no spin, even if it's magnetic. A barrier is the distance from the Fermi level to the film's band edge, extrapolated to its outermost cations along the straight line of the electrostatic potential at its middle's atoms, whose slope is the field. In a polar (001) fluorite that line is fitted with a tail from each face, which falls to 31% a plane, so its field is the one that the middle would have without the faces' distortions. These ideal interfaces miss our marks against measured ones, which are rough, oxidised and full of defects. Our 52 barriers with HSE06's edges are a mean of 0.6 eV (28%) off, counting three that we couldn't calculate as wholly wrong, and their changes between electrodes 0.47 eV (94%), with 71% of signs right. In GaN the Fermi level always came out too near the valence band, by up to 1.2 eV. In our own tests, HSE06 in the whole stack differed from its edges alone by a mean of 0.15 eV, and by up to 0.7 (25%). An electrode twice as thick moved two stacks' barriers by up to 0.07 eV (3%), and Quantum ESPRESSO matched VASP's PBEsol barriers to a mean of 0.01 eV (under 1%). Faces of nearly the same energy can have very different barriers, and the search can miss a lower one. Between HfO₂, Hf₀.₅Zr₀.₅O₂ and ZrO₂ on one electrode, beyond the usual shift between those films, 30% of the barriers differed by over 0.25 eV (14% of their mean), and the worst by 2.5 eV, which can reverse the change on switching. So such a difference may come from the face that was found, and not from the film or electrode."], "members": [{"member": "1/2 H added for each outermost cation", "note": "It has doubts on the k-mesh.", "r²SCAN+rVV10": 1.82, "PBEsol": 1.54, "LDA": 1.46, "RPBE": 1.67, "TASK": 2.27}, {"member": "1/2 N added for each outermost cation", "note": "It has doubts on the k-mesh.", "r²SCAN+rVV10": 1.93, "PBEsol": 1.65, "LDA": 1.58, "RPBE": 1.78, "TASK": 2.43}, {"member": "1/2 O added and 1/2 H added for each outermost cation", "note": "It has doubts on the k-mesh.", "r²SCAN+rVV10": 1.96, "PBEsol": 1.63, "LDA": 1.56, "RPBE": 1.79, "TASK": 2.47}, {"member": "1/2 O removed and 1/2 N added for each outermost cation", "note": "The film is reconstructed at the face that the polarisation points towards, which can move a barrier by several tenths of an eV. It has doubts on the k-mesh.", "r²SCAN+rVV10": 2.09, "PBEsol": 1.81, "LDA": 1.73, "RPBE": 1.94, "TASK": 2.57}, {"member": "no change", "r²SCAN+rVV10": 1.94, "PBEsol": 1.66, "LDA": 1.58, "RPBE": 1.79, "TASK": 2.4}], "agreement": {"margin": 0.05, "all methods": {"on_each_member's_sign": {"agree": 5, "disagree": 0}, "on_each_pair's_order": {"agree": 7, "disagree": 0, "too_close_to_tell": 3}}, "PBEsol against r²SCAN+rVV10": {"on_each_member's_sign": {"agree": 5, "disagree": 0}, "on_each_pair's_order": {"agree": 7, "disagree": 0, "too_close_to_tell": 3}, "mean_difference": -0.29, "mean_absolute_difference_as_percent_of_the_mean_size": 14.9, "mean_absolute_difference_in_changes_between_members_as_percent_of_their_mean_size": 17.5}, "LDA against r²SCAN+rVV10": {"on_each_member's_sign": {"agree": 5, "disagree": 0}, "on_each_pair's_order": {"agree": 7, "disagree": 0, "too_close_to_tell": 3}, "mean_difference": -0.366, "mean_absolute_difference_as_percent_of_the_mean_size": 18.8, "mean_absolute_difference_in_changes_between_members_as_percent_of_their_mean_size": 17.5}, "RPBE against r²SCAN+rVV10": {"on_each_member's_sign": {"agree": 5, "disagree": 0}, "on_each_pair's_order": {"agree": 7, "disagree": 0, "too_close_to_tell": 3}, "mean_difference": -0.154, "mean_absolute_difference_as_percent_of_the_mean_size": 7.9, "mean_absolute_difference_in_changes_between_members_as_percent_of_their_mean_size": 7.0}, "TASK against r²SCAN+rVV10": {"on_each_member's_sign": {"agree": 5, "disagree": 0}, "on_each_pair's_order": {"agree": 7, "disagree": 0, "too_close_to_tell": 3}, "mean_difference": 0.48, "mean_absolute_difference_as_percent_of_the_mean_size": 24.6, "mean_absolute_difference_in_changes_between_members_as_percent_of_their_mean_size": 28.1}}}, {"quantity": "the upward polarisation in the film's middle, as a share of the bulk's at the same strain, after relaxing from the upward state", "methods_and_checks": ["Each is a shorted, periodic stack at 0 K, relaxed in r²SCAN+rVV10 in VASP from one domain, with interfaces that the learned potential PET-MAD proposed. The other methods are single points on that structure. The electrodes are strained onto the film, by amounts and in cells that can differ between members. An alloy is one ordered arrangement. A stack with an electrode of pure Fe, Co or Ni has collinear spin, and any other has no spin, even if it's magnetic. The barriers' changes on switching also miss our mark. Eight are a mean of 0.7 eV (130%) from measured ones, which is worse than guessing no change. SrRuO₃'s screening length on BaTiO₃ is 2.1 and 3.4 times two measured ones. An electrode twice as thick moved two stacks' changes by 0.05 eV (14 and 10%). Faces of nearly the same energy can have very different barriers, and the search can miss a lower one. Between HfO₂, Hf₀.₅Zr₀.₅O₂ and ZrO₂ on one electrode, beyond the usual shift between those films, 30% of the barriers differed by over 0.25 eV (14% of their mean), and the worst by 2.5 eV, which can reverse the change on switching. So such a difference may come from the face that was found, and not from the film or electrode."], "members": [{"member": "1/2 H added for each outermost cation", "note": "It has doubts on the k-mesh.", "r²SCAN+rVV10": 1.04}, {"member": "1/2 N added for each outermost cation", "note": "It has doubts on the k-mesh.", "r²SCAN+rVV10": 0.99}, {"member": "1/2 O added and 1/2 H added for each outermost cation", "note": "It has doubts on the k-mesh.", "r²SCAN+rVV10": 0.97}, {"member": "1/2 O removed and 1/2 N added for each outermost cation", "note": "The film is reconstructed at the face that the polarisation points towards, which can move a barrier by several tenths of an eV. It has doubts on the k-mesh.", "r²SCAN+rVV10": 0.95}, {"member": "no change", "r²SCAN+rVV10": 1.05}]}, {"quantity": "the downward polarisation in the film's middle, as a share of the bulk's at the same strain, after relaxing from the downward state", "methods_and_checks": ["Each is a shorted, periodic stack at 0 K, relaxed in r²SCAN+rVV10 in VASP from one domain, with interfaces that the learned potential PET-MAD proposed. The other methods are single points on that structure. The electrodes are strained onto the film, by amounts and in cells that can differ between members. An alloy is one ordered arrangement. A stack with an electrode of pure Fe, Co or Ni has collinear spin, and any other has no spin, even if it's magnetic. The barriers' changes on switching also miss our mark. Eight are a mean of 0.7 eV (130%) from measured ones, which is worse than guessing no change. SrRuO₃'s screening length on BaTiO₃ is 2.1 and 3.4 times two measured ones. An electrode twice as thick moved two stacks' changes by 0.05 eV (14 and 10%). Faces of nearly the same energy can have very different barriers, and the search can miss a lower one. Between HfO₂, Hf₀.₅Zr₀.₅O₂ and ZrO₂ on one electrode, beyond the usual shift between those films, 30% of the barriers differed by over 0.25 eV (14% of their mean), and the worst by 2.5 eV, which can reverse the change on switching. So such a difference may come from the face that was found, and not from the film or electrode."], "members": [{"member": "1/2 H added for each outermost cation", "note": "It has doubts on the k-mesh.", "r²SCAN+rVV10": 1.08}, {"member": "1/2 N added for each outermost cation", "note": "It has doubts on the k-mesh.", "r²SCAN+rVV10": 1.06}, {"member": "1/2 O added and 1/2 H added for each outermost cation", "note": "It has doubts on the k-mesh.", "r²SCAN+rVV10": 1.04}, {"member": "1/2 O removed and 1/2 N added for each outermost cation", "note": "The film is reconstructed at the face that the polarisation points towards, which can move a barrier by several tenths of an eV. It has doubts on the k-mesh.", "r²SCAN+rVV10": 1.03}]}, {"quantity": "the top electrode's electron barrier with the polarisation pointing away from it, less that with it pointing towards it, in eV", "methods_and_checks": ["Each is a shorted, periodic stack at 0 K, relaxed in r²SCAN+rVV10 in VASP from one domain, with interfaces that the learned potential PET-MAD proposed. The other methods are single points on that structure. The electrodes are strained onto the film, by amounts and in cells that can differ between members. An alloy is one ordered arrangement. A stack with an electrode of pure Fe, Co or Ni has collinear spin, and any other has no spin, even if it's magnetic. A barrier is the distance from the Fermi level to the film's band edge, extrapolated to its outermost cations along the straight line of the electrostatic potential at its middle's atoms, whose slope is the field. In a polar (001) fluorite that line is fitted with a tail from each face, which falls to 31% a plane, so its field is the one that the middle would have without the faces' distortions. A cubic electrode on a perovskite starts from one registry in both polarities, and otherwise each polarity has its own lowest interfaces. A change in their bonding can outweigh the imperfect screening, and reverse the sign. The barriers' changes on switching also miss our mark. Eight are a mean of 0.7 eV (130%) from measured ones, which is worse than guessing no change. SrRuO₃'s screening length on BaTiO₃ is 2.1 and 3.4 times two measured ones. An electrode twice as thick moved two stacks' changes by 0.05 eV (14 and 10%). Faces of nearly the same energy can have very different barriers, and the search can miss a lower one. Between HfO₂, Hf₀.₅Zr₀.₅O₂ and ZrO₂ on one electrode, beyond the usual shift between those films, 30% of the barriers differed by over 0.25 eV (14% of their mean), and the worst by 2.5 eV, which can reverse the change on switching. So such a difference may come from the face that was found, and not from the film or electrode."], "members": [{"member": "1/2 H added for each outermost cation", "note": "It has doubts on the k-mesh.", "r²SCAN+rVV10": -0.43, "PBEsol": -0.42, "LDA": -0.42, "RPBE": -0.43, "TASK": -0.46}, {"member": "1/2 N added for each outermost cation", "note": "It has doubts on the k-mesh.", "r²SCAN+rVV10": 0.09, "PBEsol": 0.07, "LDA": 0.07, "RPBE": 0.07, "TASK": 0.12}, {"member": "1/2 O added and 1/2 H added for each outermost cation", "note": "It has doubts on the k-mesh.", "r²SCAN+rVV10": 0.24, "PBEsol": 0.15, "LDA": 0.14, "RPBE": 0.18, "TASK": 0.31}, {"member": "1/2 O removed and 1/2 N added for each outermost cation", "note": "The film is reconstructed at the face that the polarisation points towards, which can move a barrier by several tenths of an eV. It has doubts on the k-mesh.", "r²SCAN+rVV10": 0.57, "PBEsol": 0.49, "LDA": 0.49, "RPBE": 0.52, "TASK": 0.65}, {"member": "no change", "r²SCAN+rVV10": -0.44, "PBEsol": -0.42, "LDA": -0.42, "RPBE": -0.43, "TASK": -0.47}], "agreement": {"margin": 0.05, "all methods": {"on_each_member's_sign": {"agree": 5, "disagree": 0}, "on_each_pair's_order": {"agree": 9, "disagree": 0, "too_close_to_tell": 1}}, "PBEsol against r²SCAN+rVV10": {"on_each_member's_sign": {"agree": 5, "disagree": 0}, "on_each_pair's_order": {"agree": 9, "disagree": 0, "too_close_to_tell": 1}, "mean_difference": -0.032, "mean_absolute_difference_as_percent_of_the_mean_size": 12.4, "mean_absolute_difference_in_changes_between_members_as_percent_of_their_mean_size": 11.5}, "LDA against r²SCAN+rVV10": {"on_each_member's_sign": {"agree": 5, "disagree": 0}, "on_each_pair's_order": {"agree": 9, "disagree": 0, "too_close_to_tell": 1}, "mean_difference": -0.034, "mean_absolute_difference_as_percent_of_the_mean_size": 13.0, "mean_absolute_difference_in_changes_between_members_as_percent_of_their_mean_size": 12.3}, "RPBE against r²SCAN+rVV10": {"on_each_member's_sign": {"agree": 5, "disagree": 0}, "on_each_pair's_order": {"agree": 9, "disagree": 0, "too_close_to_tell": 1}, "mean_difference": -0.024, "mean_absolute_difference_as_percent_of_the_mean_size": 7.9, "mean_absolute_difference_in_changes_between_members_as_percent_of_their_mean_size": 7.1}, "TASK against r²SCAN+rVV10": {"on_each_member's_sign": {"agree": 5, "disagree": 0}, "on_each_pair's_order": {"agree": 9, "disagree": 0, "too_close_to_tell": 1}, "mean_difference": 0.024, "mean_absolute_difference_as_percent_of_the_mean_size": 13.6, "mean_absolute_difference_in_changes_between_members_as_percent_of_their_mean_size": 11.9}}}, {"quantity": "the top electrode's effective screening length, in Å", "methods_and_checks": ["Each is a shorted, periodic stack at 0 K, relaxed in r²SCAN+rVV10 in VASP from one domain, with interfaces that the learned potential PET-MAD proposed. The other methods are single points on that structure. The electrodes are strained onto the film, by amounts and in cells that can differ between members. An alloy is one ordered arrangement. A stack with an electrode of pure Fe, Co or Ni has collinear spin, and any other has no spin, even if it's magnetic. A barrier is the distance from the Fermi level to the film's band edge, extrapolated to its outermost cations along the straight line of the electrostatic potential at its middle's atoms, whose slope is the field. In a polar (001) fluorite that line is fitted with a tail from each face, which falls to 31% a plane, so its field is the one that the middle would have without the faces' distortions. The effective screening length is ε₀ times the barrier's change on switching, over the displacement field's. A cubic electrode on a perovskite starts from one registry in both polarities, and otherwise each polarity has its own lowest interfaces. A change in their bonding can outweigh the imperfect screening, and reverse the sign. The barriers' changes on switching also miss our mark. Eight are a mean of 0.7 eV (130%) from measured ones, which is worse than guessing no change. SrRuO₃'s screening length on BaTiO₃ is 2.1 and 3.4 times two measured ones. An electrode twice as thick moved two stacks' changes by 0.05 eV (14 and 10%). Faces of nearly the same energy can have very different barriers, and the search can miss a lower one. Between HfO₂, Hf₀.₅Zr₀.₅O₂ and ZrO₂ on one electrode, beyond the usual shift between those films, 30% of the barriers differed by over 0.25 eV (14% of their mean), and the worst by 2.5 eV, which can reverse the change on switching. So such a difference may come from the face that was found, and not from the film or electrode."], "members": [{"member": "1/2 H added for each outermost cation", "note": "It has doubts on the k-mesh.", "r²SCAN+rVV10": -0.032}, {"member": "1/2 N added for each outermost cation", "note": "It has doubts on the k-mesh.", "r²SCAN+rVV10": 0.007}, {"member": "1/2 O added and 1/2 H added for each outermost cation", "note": "It has doubts on the k-mesh.", "r²SCAN+rVV10": 0.019}, {"member": "1/2 O removed and 1/2 N added for each outermost cation", "note": "The film is reconstructed at the face that the polarisation points towards, which can move a barrier by several tenths of an eV. It has doubts on the k-mesh.", "r²SCAN+rVV10": 0.047}, {"member": "no change", "r²SCAN+rVV10": -0.033}]}, {"quantity": "the built-in voltage, as the top's electron barrier less the bottom's at no displacement field, in V", "methods_and_checks": ["Each is a shorted, periodic stack at 0 K, relaxed in r²SCAN+rVV10 in VASP from one domain, with interfaces that the learned potential PET-MAD proposed. The other methods are single points on that structure. The electrodes are strained onto the film, by amounts and in cells that can differ between members. An alloy is one ordered arrangement. A stack with an electrode of pure Fe, Co or Ni has collinear spin, and any other has no spin, even if it's magnetic. A barrier is the distance from the Fermi level to the film's band edge, extrapolated to its outermost cations along the straight line of the electrostatic potential at its middle's atoms, whose slope is the field. In a polar (001) fluorite that line is fitted with a tail from each face, which falls to 31% a plane, so its field is the one that the middle would have without the faces' distortions. The four built-in voltages that we checked against measurements were a mean of 1.3 V (about 190%) off, and two had the wrong sign. Faces of nearly the same energy can have very different barriers, and the search can miss a lower one. Between HfO₂, Hf₀.₅Zr₀.₅O₂ and ZrO₂ on one electrode, beyond the usual shift between those films, 30% of the barriers differed by over 0.25 eV (14% of their mean), and the worst by 2.5 eV, which can reverse the change on switching. So such a difference may come from the face that was found, and not from the film or electrode."], "members": [{"member": "1/2 H added for each outermost cation", "note": "It has doubts on the k-mesh.", "r²SCAN+rVV10": -0.11, "PBEsol": -0.1, "LDA": -0.1, "RPBE": -0.1, "TASK": -0.11}, {"member": "1/2 N added for each outermost cation", "note": "It has doubts on the k-mesh.", "r²SCAN+rVV10": -0.23, "PBEsol": -0.21, "LDA": -0.2, "RPBE": -0.21, "TASK": -0.22}, {"member": "1/2 O added and 1/2 H added for each outermost cation", "note": "It has doubts on the k-mesh.", "r²SCAN+rVV10": -0.27, "PBEsol": -0.25, "LDA": -0.25, "RPBE": -0.25, "TASK": -0.26}, {"member": "1/2 O removed and 1/2 N added for each outermost cation", "note": "The film is reconstructed at the face that the polarisation points towards, which can move a barrier by several tenths of an eV. It has doubts on the k-mesh.", "r²SCAN+rVV10": -0.29, "PBEsol": -0.24, "LDA": -0.25, "RPBE": -0.26, "TASK": -0.32}], "agreement": {"margin": 0.05, "all methods": {"on_each_member's_sign": {"agree": 4, "disagree": 0}, "on_each_pair's_order": {"agree": 3, "disagree": 0, "too_close_to_tell": 3}}, "PBEsol against r²SCAN+rVV10": {"on_each_member's_sign": {"agree": 4, "disagree": 0}, "on_each_pair's_order": {"agree": 3, "disagree": 0, "too_close_to_tell": 3}, "mean_difference": 0.025, "mean_absolute_difference_as_percent_of_the_mean_size": 11.1, "mean_absolute_difference_in_changes_between_members_as_percent_of_their_mean_size": 20.7}, "LDA against r²SCAN+rVV10": {"on_each_member's_sign": {"agree": 4, "disagree": 0}, "on_each_pair's_order": {"agree": 3, "disagree": 0, "too_close_to_tell": 3}, "mean_difference": 0.025, "mean_absolute_difference_as_percent_of_the_mean_size": 11.1, "mean_absolute_difference_in_changes_between_members_as_percent_of_their_mean_size": 17.2}, "RPBE against r²SCAN+rVV10": {"on_each_member's_sign": {"agree": 4, "disagree": 0}, "on_each_pair's_order": {"agree": 3, "disagree": 0, "too_close_to_tell": 3}, "mean_difference": 0.02, "mean_absolute_difference_as_percent_of_the_mean_size": 8.9, "mean_absolute_difference_in_changes_between_members_as_percent_of_their_mean_size": 10.3}, "TASK against r²SCAN+rVV10": {"on_each_member's_sign": {"agree": 4, "disagree": 0}, "on_each_pair's_order": {"agree": 4, "disagree": 0, "too_close_to_tell": 2}, "mean_difference": -0.0025, "mean_absolute_difference_as_percent_of_the_mean_size": 5.6, "mean_absolute_difference_in_changes_between_members_as_percent_of_their_mean_size": 22.4}}}, {"quantity": "the energy polarised upwards less downwards, in J/m²", "methods_and_checks": ["Each is a shorted, periodic stack at 0 K, relaxed in r²SCAN+rVV10 in VASP from one domain, with interfaces that the learned potential PET-MAD proposed. The other methods are single points on that structure. The electrodes are strained onto the film, by amounts and in cells that can differ between members. An alloy is one ordered arrangement. A stack with an electrode of pure Fe, Co or Ni has collinear spin, and any other has no spin, even if it's magnetic. These energies have no measured values to be checked against. Faces of nearly the same energy can have very different barriers, and the search can miss a lower one. Between HfO₂, Hf₀.₅Zr₀.₅O₂ and ZrO₂ on one electrode, beyond the usual shift between those films, 30% of the barriers differed by over 0.25 eV (14% of their mean), and the worst by 2.5 eV, which can reverse the change on switching. So such a difference may come from the face that was found, and not from the film or electrode."], "members": [{"member": "1/2 H added for each outermost cation", "note": "It has doubts on the k-mesh.", "r²SCAN+rVV10": -0.14, "PBEsol": -0.15, "LDA": -0.17, "RPBE": -0.09}, {"member": "1/2 N added for each outermost cation", "note": "It has doubts on the k-mesh.", "r²SCAN+rVV10": -0.07, "PBEsol": -0.1, "LDA": -0.12, "RPBE": -0.01}, {"member": "1/2 O added and 1/2 H added for each outermost cation", "note": "It has doubts on the k-mesh.", "r²SCAN+rVV10": -0.01, "PBEsol": -0.04, "LDA": -0.1, "RPBE": 0.12}, {"member": "1/2 O removed and 1/2 N added for each outermost cation", "note": "The film is reconstructed at the face that the polarisation points towards, which can move a barrier by several tenths of an eV. It has doubts on the k-mesh.", "r²SCAN+rVV10": 0.04, "PBEsol": 0.02, "LDA": -0.02, "RPBE": 0.1}], "agreement": {"margin": 0.03, "all methods": {"on_each_member's_sign": {"agree": 1, "disagree": 1, "too_close_to_tell": 2}, "on_each_pair's_order": {"agree": 4, "disagree": 0, "too_close_to_tell": 2}}, "PBEsol against r²SCAN+rVV10": {"on_each_member's_sign": {"agree": 2, "disagree": 0, "too_close_to_tell": 2}, "on_each_pair's_order": {"agree": 6, "disagree": 0}, "mean_difference": -0.0225, "mean_absolute_difference_as_percent_of_the_mean_size": 34.6, "mean_absolute_difference_in_changes_between_members_as_percent_of_their_mean_size": 11.7}, "LDA against r²SCAN+rVV10": {"on_each_member's_sign": {"agree": 2, "disagree": 0, "too_close_to_tell": 2}, "on_each_pair's_order": {"agree": 5, "disagree": 0, "too_close_to_tell": 1}, "mean_difference": -0.0575, "mean_absolute_difference_as_percent_of_the_mean_size": 88.5, "mean_absolute_difference_in_changes_between_members_as_percent_of_their_mean_size": 31.7}, "RPBE against r²SCAN+rVV10": {"on_each_member's_sign": {"agree": 2, "disagree": 0, "too_close_to_tell": 2}, "on_each_pair's_order": {"agree": 5, "disagree": 0, "too_close_to_tell": 1}, "mean_difference": 0.075, "mean_absolute_difference_as_percent_of_the_mean_size": 115.4, "mean_absolute_difference_in_changes_between_members_as_percent_of_their_mean_size": 40.0}}}, {"quantity": "the energy of the change, with the film polarised upwards, in eV for each atom or OH added, removed or replaced, against the gases' molecules", "methods_and_checks": ["Each is a shorted, periodic stack at 0 K, relaxed in r²SCAN+rVV10 in VASP from one domain, with interfaces that the learned potential PET-MAD proposed. The other methods are single points on that structure. The electrodes are strained onto the film, by amounts and in cells that can differ between members. An alloy is one ordered arrangement. A stack with an electrode of pure Fe, Co or Ni has collinear spin, and any other has no spin, even if it's magnetic. These energies have no measured values to be checked against. Faces of nearly the same energy can have very different barriers, and the search can miss a lower one. Between HfO₂, Hf₀.₅Zr₀.₅O₂ and ZrO₂ on one electrode, beyond the usual shift between those films, 30% of the barriers differed by over 0.25 eV (14% of their mean), and the worst by 2.5 eV, which can reverse the change on switching. So such a difference may come from the face that was found, and not from the film or electrode."], "members": [{"member": "1/2 H added for each outermost cation", "note": "It has doubts on the k-mesh.", "r²SCAN+rVV10": -0.7, "PBEsol": -0.73, "LDA": -0.89, "RPBE": -0.4}, {"member": "1/2 N added for each outermost cation", "note": "It has doubts on the k-mesh.", "r²SCAN+rVV10": -2.2, "PBEsol": -2.11, "LDA": -2.5, "RPBE": -1.4}, {"member": "1/2 O added and 1/2 H added for each outermost cation", "note": "It has doubts on the k-mesh.", "r²SCAN+rVV10": -4.8, "PBEsol": -4.51, "LDA": -5.2, "RPBE": -3.48}, {"member": "1/2 O removed and 1/2 N added for each outermost cation", "note": "The film is reconstructed at the face that the polarisation points towards, which can move a barrier by several tenths of an eV. It has doubts on the k-mesh.", "r²SCAN+rVV10": 2.21, "PBEsol": 1.96, "LDA": 2.02, "RPBE": 2.19}], "agreement": {"margin": 0.05, "all methods": {"on_each_member's_sign": {"agree": 4, "disagree": 0}, "on_each_pair's_order": {"agree": 6, "disagree": 0}}, "PBEsol against r²SCAN+rVV10": {"on_each_member's_sign": {"agree": 4, "disagree": 0}, "on_each_pair's_order": {"agree": 6, "disagree": 0}, "mean_difference": 0.025, "mean_absolute_difference_as_percent_of_the_mean_size": 6.7, "mean_absolute_difference_in_changes_between_members_as_percent_of_their_mean_size": 7.7}, "LDA against r²SCAN+rVV10": {"on_each_member's_sign": {"agree": 4, "disagree": 0}, "on_each_pair's_order": {"agree": 6, "disagree": 0}, "mean_difference": -0.27, "mean_absolute_difference_as_percent_of_the_mean_size": 10.9, "mean_absolute_difference_in_changes_between_members_as_percent_of_their_mean_size": 3.3}, "RPBE against r²SCAN+rVV10": {"on_each_member's_sign": {"agree": 4, "disagree": 0}, "on_each_pair's_order": {"agree": 6, "disagree": 0}, "mean_difference": 0.6, "mean_absolute_difference_as_percent_of_the_mean_size": 24.6, "mean_absolute_difference_in_changes_between_members_as_percent_of_their_mean_size": 20.1}}}, {"quantity": "the energy of the change, with the film polarised downwards, in eV for each atom or OH added, removed or replaced, against the gases' molecules", "methods_and_checks": ["Each is a shorted, periodic stack at 0 K, relaxed in r²SCAN+rVV10 in VASP from one domain, with interfaces that the learned potential PET-MAD proposed. The other methods are single points on that structure. The electrodes are strained onto the film, by amounts and in cells that can differ between members. An alloy is one ordered arrangement. A stack with an electrode of pure Fe, Co or Ni has collinear spin, and any other has no spin, even if it's magnetic. These energies have no measured values to be checked against. Faces of nearly the same energy can have very different barriers, and the search can miss a lower one. Between HfO₂, Hf₀.₅Zr₀.₅O₂ and ZrO₂ on one electrode, beyond the usual shift between those films, 30% of the barriers differed by over 0.25 eV (14% of their mean), and the worst by 2.5 eV, which can reverse the change on switching. So such a difference may come from the face that was found, and not from the film or electrode."], "members": [{"member": "1/2 H added for each outermost cation", "note": "It has doubts on the k-mesh.", "r²SCAN+rVV10": -0.48, "PBEsol": -0.48, "LDA": -0.62, "RPBE": -0.25}, {"member": "1/2 N added for each outermost cation", "note": "It has doubts on the k-mesh.", "r²SCAN+rVV10": -2.08, "PBEsol": -1.95, "LDA": -2.3, "RPBE": -1.38}, {"member": "1/2 O added and 1/2 H added for each outermost cation", "note": "It has doubts on the k-mesh.", "r²SCAN+rVV10": -4.78, "PBEsol": -4.44, "LDA": -5.03, "RPBE": -3.68}, {"member": "1/2 O removed and 1/2 N added for each outermost cation", "note": "The film is reconstructed at the face that the polarisation points towards, which can move a barrier by several tenths of an eV. It has doubts on the k-mesh.", "r²SCAN+rVV10": 2.15, "PBEsol": 1.94, "LDA": 2.04, "RPBE": 2.03}], "agreement": {"margin": 0.05, "all methods": {"on_each_member's_sign": {"agree": 4, "disagree": 0}, "on_each_pair's_order": {"agree": 6, "disagree": 0}}, "PBEsol against r²SCAN+rVV10": {"on_each_member's_sign": {"agree": 4, "disagree": 0}, "on_each_pair's_order": {"agree": 6, "disagree": 0}, "mean_difference": 0.065, "mean_absolute_difference_as_percent_of_the_mean_size": 7.2, "mean_absolute_difference_in_changes_between_members_as_percent_of_their_mean_size": 7.9}, "LDA against r²SCAN+rVV10": {"on_each_member's_sign": {"agree": 4, "disagree": 0}, "on_each_pair's_order": {"agree": 6, "disagree": 0}, "mean_difference": -0.18, "mean_absolute_difference_as_percent_of_the_mean_size": 7.6, "mean_absolute_difference_in_changes_between_members_as_percent_of_their_mean_size": 2.2}, "RPBE against r²SCAN+rVV10": {"on_each_member's_sign": {"agree": 4, "disagree": 0}, "on_each_pair's_order": {"agree": 6, "disagree": 0}, "mean_difference": 0.478, "mean_absolute_difference_as_percent_of_the_mean_size": 22.7, "mean_absolute_difference_in_changes_between_members_as_percent_of_their_mean_size": 18.4}}}]}